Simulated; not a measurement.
{"formula": "Sr6ZnN", "space_group": "C2/m", "property": "Bader charges", "method": {"name": "r²SCAN+rVV10, with Bader's analysis of the density", "program": "our DFT code", "known_error": "In our tests on over 100 crystals, our DFT code's and VASP's mean charges of an element differed by 0.01 e in the median, and by about 0.3 e at most, in perchlorates, where our DFT code's match a calculation with all the electrons."}, "notes": ["A Bader charge is not an oxidation state: in a salt it's usually smaller, and in an alloy it also counts how the atoms share the space.", "Our own script averages the atoms' charges, and gives any maximum of the density on a bond between two like atoms of a non-metal or metalloid to those atoms."], "caution": "Some of these results are doubtful; see the notes after them.", "structure": {"cell": {"a": 7.64, "b": 12.106, "c": 7.032, "beta": 104.39}, "sites": [["Sr", "4i", 0.2408, 0, 0.6807], ["Sr", "8j", 0.1707, 0.3478, 0.742], ["Zn", "2a", 0, 0, 0], ["N", "2d", 0, 0.5, 0.5]], "relaxed_in": "r²SCAN+rVV10", "starting_structure": "a calculated one from the Alexandria database"}, "values": {"mean_charges_e": null}, "ground_state": {"method": "r²SCAN+rVV10", "program": "our DFT code", "energy_above_hull_meV_per_atom": 71, "magnetic_order": "ferromagnetic", "kind_of_order_is_decided_in_this_method": false}, "notes_on_the_results": {"notes": ["A run for this analysis departs from the ground state's: a moment differs by 1.07 μB. So one of the two isn't converged, or they are in different states. For that reason its figures, which follow, don't count as the crystal's values.", "Bader charges, in e, as each element's mean: Sr +0.73, Zn −2.28 and N −2.09.", "The atoms' regions have mean volumes, in Å³, of: Sr 37.8, Zn 65.3 and N 22.8.", "The remaining notes are on the crystal's structure and ground state.", "The magnetic order is undecided, since a rougher run with opposed spins, which are slight within the atomic spheres, ended near or below parallel spins and wasn't followed up. DFT often gives a metal weak moments that the real one lacks, so this one's may not be real."]}, "run_times": {"this_property": ["Our DFT code, r²SCAN+rVV10 single point with Bader charges, 2 runs (8 atoms, 288 k-points, spin-polarised): 1.9 to 3.5 min each on 16 vCPUs (AMD EPYC)."]}}